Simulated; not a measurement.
{"property": "adsorption energy", "adsorbate": "Htfac", "adsorbate_name": "trifluoroacetylacetone (enol)", "adsorbate_formula": "C5H5F3O2", "surface": "α-quartz SiO₂(0001) with 9.7 geminal silanols per nm²", "series": ["Adsorption of the β-diketones on α-quartz SiO₂(0001) with 9.7 geminal silanols per nm², changing the end groups", "Adsorption of Htfac on hydroxylated SiO₂, changing its form and face"], "definition": "The energy of the slab with one adsorbate, less those of the relaxed clean slab and the free adsorbate, so that a negative one means binding. It has no zero-point, thermal or spin–orbit term.", "method": "Plane-wave PAW DFT, with a dipole correction and Gaussian smearing of 0.01 eV, extrapolated to none. r²SCAN+rVV10 relaxed the slabs at a cutoff of 570 eV with the Γ point. rev-vdW-DF2, RPBE-D3, HSE06-D3 and ωB97M-V are self-consistent single points on those structures, at 510 eV (570 for ωB97M-V). D3 is the dftd3 library's, with zero damping for RPBE and Becke–Johnson damping for HSE06. The free adsorbate is in a box, at Γ, relaxed from a conformer that the learned potential OrbMol chose. The DFT code's cutoffs are the middle of a smooth edge, and its single points have its search for lower electronic states. The slab's runs have no spin, and that with the adsorbate was tested for a magnetic state.", "slab": "The slab was cut from the bulk crystal, with five planes of Si. Its lowest layers are held at the bulk's places, and their cut bonds are capped with OH. Its top was annealed with the learned potential PET-MAD-S 1.6, and r²SCAN+rVV10 then chose among several forms. Its cell has 35 Si, 84 O and 28 H, and one adsorbate on one side, which is 0.70 per nm².", "search": "The learned potential PET-MAD with D3 and another learned potential proposed poses from 240 starts and 48 further moves. DFT took a few steps in 10 trials, and went on to relax 4. The search was for the whole molecule, and didn't look for its reactions, whose products may lie much lower. Starts were put in contact, so a barrier may lie between the gas and a structure here.", "known_errors": "Against 14 measured energies of small molecules on hydroxylated silica, r²SCAN+rVV10 failed our check. It missed them by 0.51 eV on average (95% of their mean), mostly binding too strongly, and changes between like cases by 0.30 eV (326%). The other methods' errors in the energies were 83% in rev-vdW-DF2, 78% in RPBE-D3, 101% in HSE06-D3 and 93% in ωB97M-V. All but one of those cases set a powder against the best site of a small patch of glass, which has deep hollows and strained Si. They leave out additions across a Si–O bond, by a rule made after the first results. On quartz, the one crystal, r²SCAN+rVV10's error was 5%. None of those adsorbates had F. In 76 adsorptions of molecules on silicon and, less often, its oxide and nitride, mostly weak ones, the mean differences from our values corrected to CCSD(T) were 8% (0.05 eV) for r²SCAN+rVV10, 10% for rev-vdW-DF2, 12% for ωB97M-V, 15% for RPBE-D3 and 17% for HSE06-D3. In 70 random cases, two searches that were at least as thorough as this one differed by over 0.05 eV in five (by up to 1.2 eV, or about 50%), and in a sixth only one of them found a minimum with the molecule whole. So a lower structure is missed in a few per cent or more. In 25 cases, 1.3 to 2 times the area moved the energy by 0.02 eV on average (1%), and 0.19 at most. In 27 cases on nine crystalline faces, a slab half as thick again moved it by 0.01 eV on average (1%) and 0.08 at most, but on rutile TiO₂(110) the thickness moved it by up to 0.3 eV (12%).", "notes": ["Relaxed again without the slab, the molecule ended 0.06 eV below its first form in r²SCAN+rVV10, and the energies count from that lower one, which needn't be the lower in the other functionals."], "adsorption_energy_eV": {"r²SCAN+rVV10": -0.67, "rev-vdW-DF2": -0.55, "RPBE-D3": -0.42, "HSE06-D3": -0.59, "ωB97M-V": -0.63}, "agreement": "The 5 functionals agree on the sign. They span 0.25 eV, or 37% of r²SCAN+rVV10's value.", "in_r²SCAN+rVV10": {"geometry": {"about": "A bond here is a distance within 0.4 Å of the sum of two covalent radii, or 0.3 Å with H.", "binding": "No atom of it is within bonding distance of the surface. It accepts 1 hydrogen bond. Within the adsorbate 1 O–H bond opened and 1 O–H bond formed.", "hydrogen_bonds_ang": [{"surface O–H···O": 1.67}], "height_of_its_lowest_F_over_the_outermost_O_ang": 1.85, "largest_move_in_the_slab_but_for_H_ang": {"O": 0.31}, "shortest_distance_to_its_periodic_images_ang": 6.9}, "parts_of_the_energy_eV": {"straining_the_slab": 0.24, "straining_the_adsorbate": 0.02, "joining_the_two_in_those_shapes": -0.93}, "rVV10's_term_within_the_whole_eV": -0.34, "bader_charges_e": {"net_on_the_adsorbate's_atoms": 0.02, "at_its_closest_bonds_before_and_after": {"surface H (which had bonds to 1 O)": [0.64, 0.67], "adsorbate O (which had bonds to 1 C and 1 H)": [-1.16, -1.2]}}, "dipole_of_the_free_adsorbate_debye": 4.2, "shift_of_the_vacuum_level_on_adsorption_eV": -0.5, "other_relaxed_structures": [{"binding": "No atom of it is within bonding distance of the surface. It accepts 1 hydrogen bond. Within the adsorbate 1 O–H bond opened and 1 O–H bond formed.", "energy_from_the_same_zero_eV": -0.61}, {"binding": "No atom of it is within bonding distance of the surface, and it has no ordinary hydrogen bond.", "energy_from_the_same_zero_eV": -0.43}], "structure": {"about": "In Å, from the slab's nearest atom, with z along the outward normal.", "cell_ang": [[12.878, 0.0, 0.0], [-6.439, 11.153, 0.0], [0.0, 0.0, 30.0]], "adsorbate": ["C -3.21 -4.21 2.23", "C -2.36 -3.04 1.90", "O -1.18 -3.35 1.42", "C -2.75 -1.72 2.07", "C -1.88 -0.70 1.68", "O -0.73 -0.89 1.21", "C -2.30 0.76 1.89", "F -1.81 1.55 0.93", "F -3.63 0.91 1.93", "F -1.80 1.19 3.06", "H -3.22 -4.89 1.38", "H -2.78 -4.75 3.07", "H -4.23 -3.91 2.47", "H -3.73 -1.50 2.45", "H -0.71 -2.47 1.24"], "nearest_atoms_of_the_slab": ["H 0.00 0.00 0.00", "O 0.53 0.36 -0.75", "H -2.21 -6.04 -1.00", "O -3.52 -3.06 -0.85", "O -1.81 -5.15 -1.14", "O -2.97 -0.36 -1.01", "H 0.22 -4.74 -0.80", "H -4.47 -3.26 -0.92", "O -4.40 1.93 -0.88", "H -3.35 -1.25 -1.00", "H 0.71 2.00 -0.89", "H 1.52 -2.83 -0.94", "O -2.19 1.75 -2.30", "Si -3.50 0.92 -1.82", "H -5.35 1.72 -0.84", "Si -2.53 -3.90 -1.85", "O 1.17 -4.54 -0.82", "H -4.00 3.58 -0.94", "O 1.92 -1.94 -1.05", "Si 1.25 -0.66 -1.79", "O -1.29 -2.96 -2.28", "O -2.56 -7.75 -0.85", "H -1.62 4.81 -0.82", "O 1.05 2.91 -1.07", "H -3.52 -7.94 -0.87"]}}, "orbital_levels_from_the_vacuum_eV": {"about": "A thin slab's edges differ from a thick crystal's, and may be those of either face. An empty level within 1.2 eV of the vacuum is left out.", "r²SCAN+rVV10": {"clean_slab_over_the_whole_zone": {"highest_filled": -8.37, "lowest_empty": -1.91}, "free_adsorbate": {"highest_filled": -6.85, "lowest_empty": -3.05}, "with_the_adsorbate_on_the_mesh": {"highest_filled": -6.91, "lowest_empty": -3.16, "shares_of_those_on_the_adsorbate": [0.95, 0.97]}}, "HSE06": {"clean_slab_over_the_whole_zone": {"highest_filled": -9.29, "lowest_empty": -1.64}, "free_adsorbate": {"highest_filled": -7.38, "lowest_empty": -2.71}, "with_the_adsorbate_on_the_mesh": {"highest_filled": -7.42, "lowest_empty": -2.8, "shares_of_those_on_the_adsorbate": [0.96, 0.97]}}}, "runs_below": "They are those on the slab with its adsorbate, and any that ran out of memory. The references' had like inputs, and are left out with their warnings. The first steps were stopped after six on purpose, which the DFT code can call a failure.", "run_times": ["relaxations with a learned potential, and not DFT (162 atoms): 36 s on one shared H100.", "search for poses with the learned potential PET-MAD-S 1.6.0 and D3 (162 atoms): 2,846 s on 16 vCPUs (AMD EPYC).", "r²SCAN+rVV10 first steps from several poses in the DFT code, 3 runs (162 atoms): 155 to 397 s each on 8 vCPUs (AMD EPYC).", "r²SCAN+rVV10 relaxation, 4 runs (162 atoms): 178 to 516 s each on 8 vCPUs (AMD EPYC, Intel Xeon).", "r²SCAN+rVV10 single point, 3 runs (162 atoms): 96 to 326 s each on 8 vCPUs (AMD EPYC, Intel Xeon).", "rev-vdW-DF2 and RPBE single points (162 atoms): 32 s on 8 vCPUs (AMD EPYC).", "HSE06 single point (162 atoms): 272 s on 8 vCPUs (AMD EPYC).", "run in the DFT code that needed more memory: 602 s on 8 vCPUs (AMD EPYC).", "ωB97M-V single point (162 atoms): 621 s on 16 vCPUs (AMD EPYC)."]}